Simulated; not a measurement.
{"formula": "V2MoTe6", "space_group": "C2/m", "property": "altermagnetism and spin splitting", "method": {"name": "r²SCAN+rVV10", "program": "dft", "known_error": "Its classing of a given order agreed with a second analysis for all 137 antiferromagnets in our tests, so it is as sure as the calculated order and structure."}, "notes": ["The values leave out spin–orbit coupling.", "The remaining notes are on the crystal's structure and ground state.", "r²SCAN+rVV10 can give a metal moments that are too large, or that the real one lacks, and can choose the wrong order."], "caution": "The crystal's structure or ground state is in some doubt; see the notes after the results.", "values": {"is_altermagnet": false, "largest_spin_moment_within_a_sphere_μB": 1.28}, "structure": {"cell": {"a": 17.423, "b": 3.571, "c": 8.149, "beta": 113.23}, "sites": [["V", "4i", 0.3482, 0, 0.6988], ["Mo", "2a", 0, 0, 0], ["Te", "4i", 0.1687, 0, 0.0764], ["Te", "4i", 0.1729, 0, 0.5685], ["Te", "4i", 0.495, 0, 0.2528]], "relaxed_in": "r²SCAN+rVV10", "starting_structure": "a calculated one from the Alexandria database"}, "ground_state": {"method": "r²SCAN+rVV10", "program": "dft", "energy_above_hull_meV_per_atom": 122, "magnetic_order": "antiferromagnetic"}, "notes_on_the_results": {"notes": ["In the calculated order, spins are parallel out to 3.57 Å, and opposed in all of the V–V pairs at 4.08 Å and in all at 5.62 Å. The real crystal's pattern can be another.", "It isn't an altermagnet, since an inversion takes one spin's atoms to the other's, which makes the two spins' bands the same at every k-point. None of the orders that were searched is one.", "The remaining notes are on the crystal's structure and ground state.", "Against the structure on which the magnetic orders were first compared, the lowest one's relaxation shifts atoms by up to 0.11 Å.", "The ground state's bands, in r²SCAN+rVV10, touch or overlap only slightly, and that functional can close a real gap."]}}